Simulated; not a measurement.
{"formula": "Ti3Rh4Sn", "space_group": "Pmma", "property": "magnetic ground state among collinear orders", "method": {"name": "r²SCAN", "program": "dft", "known_error": "On metals with no moment on V to Ni or in an f shell in our tests, it told rightly whether a magnet has a net moment or is an antiferromagnet in 4 of 7, gave moments to 7 of 18 that have no magnetic order, and made weak magnets' moments several times too large. Its competing phases and elements may have used any of our builds. Put on one zero, their energies agreed within 0.13 meV per atom in nine of ten, but about one magnetic run in fifty ended in another state."}, "notes": ["The moments are spins alone, and a site's is that within a sphere whose radius is about 0.4 of its atom's shortest bond.", "A label such as Ti2 counts that element's sites, in the structure's order.", "The values with spin–orbit coupling rest on a further run, with no atom moved and the spins started along c. All the others leave it out."], "caution": "Some of these results are doubtful; see the notes after them.", "values": {"magnetic_order": "antiferromagnetic", "kind_of_order_is_decided_in_this_method": false, "net_moment_μB_per_formula_unit": 0.0, "site_moments_μB": {"Ti2": [0.15, -0.15], "Ti3": [0.18, -0.18]}, "with_spin_orbit": {"sizes_of_spin_moments_μB": {"Ti": {"from": 0.02, "to": 0.17}}}, "without_it_on_the_same_k_points": {"sizes_of_spin_moments_μB": {"Ti": {"from": 0.02, "to": 0.18}}}, "list_of_orders": [{"order": "the ground state's order (spins opposed in all of the Ti3–Ti3 pairs at 4.53 Å)", "energy_meV_per_magnetic_atom": -1.7}, {"order": "no moments", "energy_meV_per_magnetic_atom": 0}]}, "structure": {"cell": {"a": 8.998, "b": 5.863, "c": 4.617}, "sites": [["Ti", "2a", 0, 0, 0], ["Ti", "2e", 0.25, 0, 0.446], ["Ti", "2f", 0.25, 0.5, 0.4398], ["Rh", "4h", 0, 0.2401, 0.5], ["Rh", "4k", 0.25, 0.2437, 0.9166], ["Sn", "2b", 0, 0.5, 0]], "relaxed_in": "r²SCAN", "starting_structure": "a calculated one from the Alexandria database"}, "ground_state": {"method": "r²SCAN", "program": "dft", "energy_above_hull_meV_per_atom": 45}, "notes_on_the_results": {"notes": ["By their coarse meshes of k-points, the list's energies can be several meV off.", "The magnetic order is undecided, since the lowest states are too close to rank with confidence. The values are for one of them. Spins are parallel out to 2.93 Å, and opposed in all of the Ti2–Ti2 pairs at 4.53 Å and in all of the Ti3–Ti3 pairs at 4.53 Å. Only some starts reach its moments, and DFT often gives such a metal moments that the real one lacks, so this one's may not be real.", "This is the lowest state found from ten collinear starts. The list's distances and energies, per magnetic atom, are from rougher runs with fewer k-points, on the structure relaxed from parallel spins. With the two compared states relaxed and with the full k-points, this state lies 2.1 meV per magnetic atom below the state without moments. The atoms that count as magnetic here are 2/3 of the Ti."]}}